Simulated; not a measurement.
{"formula": "La6Cu8P8O3", "space_group": "C222", "property": "band gap", "method": {"name": "HSE06, without phonons or spin–orbit coupling", "program": "dft", "known_error": "In our tests HSE06 closed several narrow gaps, of up to 0.3 eV, and an optical one of 0.75 eV. A zero can also be false where the real crystal has a lower symmetry."}, "notes": ["The calculation keeps the crystal's symmetry, so it could miss a gap that needs orbitals or charges to order, or atoms to pair.", "The remaining notes are on the crystal's structure and ground state.", "r²SCAN binds monovalent Cu in oxides too weakly against divalent Cu and the metal, by about 0.1 eV for each Cu atom in our test against measurement. So it makes Cu₂O unstable against CuO and Cu, though the real one is stable.", "r²SCAN puts Cu's and Ag's filled d levels too high, so such a compound's gap is typically 0.6 to 1.1 eV too narrow, and can close."], "values": {"band_gap_eV": 0.0}, "structure": {"cell": {"a": 5.687, "b": 26.515, "c": 5.687}, "sites": [["La", "4k", 0.25, 0.25, 0.2501], ["La", "8l", 0.2336, 0.4486, 0.7663], ["Cu", "4g", 0, 0.1553, 0], ["Cu", "4g", 0, 0.3446, 0], ["Cu", "4h", 0, 0.1566, 0.5], ["Cu", "4h", 0, 0.3446, 0.5], ["P", "8l", 0.246, 0.1088, 0.2541], ["P", "8l", 0.2498, 0.2932, 0.7507], ["O", "2a", 0, 0, 0], ["O", "2b", 0, 0.5, 0], ["O", "2c", 0.5, 0, 0.5]], "relaxed_in": "r²SCAN", "starting_structure": "a guess, made by putting other elements into another crystal's structure, and relaxing or resizing it with learned potentials"}, "ground_state": {"method": "r²SCAN", "program": "dft", "energy_above_hull_meV_per_atom": 22, "band_gap_eV": 0.0, "magnetic_order": "none"}, "notes_on_the_results": {"notes": ["The valence and conduction bands overlap, by at least 0.27 eV."]}, "run_times": {"this_property": ["HSE06 single point with band energies (25 atoms, 60 k-points, bands at 9 k-points): 1.9 min on 32 vCPUs (AMD EPYC).", "HSE06 single point (25 atoms, 60 k-points): 80 s on 32 vCPUs (AMD EPYC).", "Together these used 1.7 vCPU-hours."]}}